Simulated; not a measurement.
{"material": "Ni₃Sn₄ on Ge(110)", "family": "metallic compounds on silicon and germanium", "design": {"semiconductor": "Ge", "face": "(110)", "contact": "Ni3Sn4"}, "name": "Ni₃Sn₄ on Ge(110)", "semiconductor": "Ge", "semiconductor_face": "(110)", "contact": "Ni3Sn4", "contact_structure": "relaxed from COD 2106093", "contact_space_group": "C2/m", "spin": "none, so any magnetic order is left out", "terminating_element": null, "segregated_element": null, "method": "Periodic cells of alternating semiconductor and contact, each with two interfaces and its own orientation of the contact, which takes the strain. The learned potential PET-MAD chose each cell's endings and arrangement. Our DFT code then relaxed all but the semiconductor's middle in r²SCAN (PAW, 480 eV). A barrier joins r²SCAN's Fermi level to the bulk's HSE06 band edges through the electrostatic potential in that middle, with spin–orbit coupling in the valence edge. It and the interface energy are means of the cell's two interfaces. The interface energy is against the bulk semiconductor and the strained contact, whose strain energy is the learned potential's, at the chemical potentials given, which are in the middle of any range that is left free, and against the pure element for any added atoms. That with no reservoir has each cell at the potentials that favour it least, of those that the two crystals allow. A relaxation has settled once its forces are under 0.12 eV/Å and the next step promises under 0.03 eV, or once they are under 0.35 eV/Å and two steps have gained under 0.03 eV.", "check_against_measurements": {"summary": "This method failed its comparison with measurements on such contacts. Against published barriers of 12 compound contacts on Si and Ge, half of them sputtered nitrides and most with one reading, it was 0.30 eV off (root mean square). The difference between two contacts was 0.36 eV off, which is worse than the 0.26 eV of predicting none, and had the right sign in only 7 of 18 pairs that differ by 0.2 eV or more. Three of the nitrides, including the worst miss, had an amorphous layer at the interface, which the calculation lacks, but it fails without them too. SiGe and interface energies are unchecked. So these values are this method's, and aren't known to be a real contact's.", "properties": {}}, "known_limit": "In the comparison with measurements, six of the seven contacts on Ge whose electron barriers were calculated under 0.35 eV measure 0.49 to 0.60 eV. So a low calculated electron barrier on Ge, or a high one for holes, is probably not a real contact's.", "notes": ["every interface is clean and at 0 K; the search lets the outer 3 to 4 Å of each crystal mix, which for a reactive metal can take up most or all of the contact, as that may be only 11 Å thick", "the search is short and can miss the lowest arrangement, and the barriers have no image lowering or band bending", "the k-mesh is shifted to leave out the zone's centre, so states at a band's very edge aren't sampled; a negative barrier means that the Fermi level lies in the band, and its size is rough", "VASP supplied the band edges' small steps from the k-mesh to the true extrema, and the spin–orbit shift"], "caution": "Some of these results are doubtful; see the notes after them.", "electron_barrier_eV": 0.66, "hole_barrier_eV": -0.01, "hse06_band_gap_eV": 0.65, "interface_energy_J_per_m2": 0.72, "interface_energy_with_no_reservoir_J_per_m2": 0.75, "values_are": "means over the cells", "cells_without_a_result": 0, "barrier_standard_error_eV": 0.07, "barrier_standard_error_is": "from the 0.14 eV by which such a contact's cells usually scatter", "chemical_potentials_against_the_elements_eV": {"Ge": 0.0, "Ni": -0.29, "Sn": -0.21}, "cells": [{"contact_face": "(10-1)", "contact_strains_percent": [-1.0, -4.9], "area_angstrom2": 91.1, "formula": "Ge104Ni30Sn36", "electron_barrier_eV": 0.61, "hole_barrier_eV": 0.04, "interface_energy_J_per_m2": 0.59, "k_mesh": [4, 2, 1], "largest_force_eV_per_angstrom": 0.03, "relaxation_settled": true, "thickest_mixed_layer_angstrom": 0.0, "contact_atoms": 66, "contact_atoms_over_3.6_angstrom_from_the_semiconductors": 42, "structure_from_the_learned_potential": {"lattice_angstrom": [[8.027, 0.0, 0.0], [0.0, 11.351, 0.0], [-2.014, 0.39, 38.542]], "species": ["Ni", "Ni", "Sn", "Sn", "Sn", "Sn", "Sn", "Sn", "Sn", "Sn", "Ni", "Ni", "Ni", "Ni", "Ni", "Ni", "Sn", "Sn", "Ge", "Ge", "Ge", "Ge", "Ge", "Ge", "Ge", "Ge", "Ge", "Ge", "Ge", "Ge", "Ge", "Ge", "Ge", "Ge", "Ge", "Ge", "Ge", "Ge", "Ge", "Ge", "Ge", "Ge", "Ge", "Ge", "Ge", "Ge", "Ge", "Ge", "Ge", "Ge", "Ge", "Ge", "Ge", "Ge", "Ge", "Ge", "Ge", "Ge", "Ge", "Ge", "Ge", "Ge", "Ge", "Ge", "Ge", "Ge", "Ge", "Ge", "Ge", "Ge", "Ge", "Ge", "Ge", "Ge", "Ge", "Ge", "Ge", "Ge", "Ge", "Ge", "Ge", "Ge", "Ge", "Ge", "Ge", "Ge", "Ge", "Ge", "Ge", "Ge", "Ge", "Ge", "Ge", "Ge", "Ge", "Ge", "Ge", "Ge", "Ge", "Ge", "Ge", "Ge", "Ge", "Ge", "Ge", "Ge", "Ge", "Ge", "Ge", "Ge", "Ge", "Ge", "Ge", "Ge", "Ge", "Ge", "Ge", "Ge", "Ge", "Ge", "Ge", "Ge", "Sn", "Sn", "Ni", "Ni", "Ni", "Ni", "Ni", "Ni", "Sn", "Sn", "Sn", "Sn", "Sn", "Sn", "Sn", "Sn", "Ni", "Ni", "Ni", "Ni", "Ni", "Ni", "Sn", "Sn", "Sn", "Sn", "Sn", "Sn", "Sn", "Sn", "Ni", "Ni", "Ni", "Ni", "Ni", "Ni", "Sn", "Sn", "Sn", "Sn", "Sn", "Sn", "Sn", "Sn", "Ni", "Ni", "Ni", "Ni"], "cartesian_positions_angstrom": [[8.033, 0.732, -16.068], [4.02, 0.732, -16.068], [6.027, 5.82, -15.943], [2.014, 5.82, -15.943], [2.013, 10.51, -15.432], [6.026, 10.51, -15.432], [4.02, 3.272, -15.235], [8.034, 3.272, -15.235], [8.032, 7.824, -14.666], [4.019, 7.824, -14.666], [2.014, 1.654, -14.66], [6.027, 1.654, -14.66], [6.027, 4.237, -13.828], [2.014, 4.237, -13.828], [2.012, 6.664, -13.533], [6.026, 6.664, -13.533], [4.022, 0.701, -13.343], [8.036, 0.701, -13.343], [8.034, 5.28, -12.789], [4.02, 5.28, -12.789], [6.029, 2.471, -12.365], [2.016, 2.471, -12.365], [2.008, 8.445, -12.067], [6.021, 8.445, -12.067], [8.029, 9.878, -11.88], [4.016, 9.878, -11.88], [4.016, 5.655, -10.225], [8.03, 5.655, -10.225], [2.005, 1.424, -10.068], [6.018, 1.424, -10.068], [6.024, 7.066, -10.022], [2.01, 7.066, -10.022], [8.025, 11.325, -9.919], [4.012, 11.325, -9.919], [8.028, 4.296, -8.12], [4.014, 4.296, -8.12], [6.02, 2.865, -8.059], [2.007, 2.865, -8.058], [6.022, 8.484, -8.018], [2.009, 8.484, -8.018], [8.029, 9.892, -7.958], [4.016, 9.892, -7.957], [6.02, 7.095, -6.02], [6.02, 1.419, -6.02], [2.007, 7.095, -6.02], [2.007, 1.419, -6.02], [0.0, 0.0, -6.02], [0.0, 5.676, -6.02], [4.013, 0.0, -6.02], [4.013, 5.676, -6.02], [0.0, 9.932, -4.013], [0.0, 4.257, -4.013], [4.013, 9.932, -4.013], [4.013, 4.257, -4.013], [2.007, 2.838, -4.013], [2.007, 8.514, -4.013], [6.02, 2.838, -4.013], [6.02, 8.514, -4.013], [2.007, 1.419, -2.007], [2.007, 7.095, -2.007], [6.02, 1.419, -2.007], [6.02, 7.095, -2.007], [4.013, 5.676, -2.007], [4.013, 0.0, -2.007], [0.0, 5.676, -2.007], [0.0, 0.0, -2.007], [4.013, 4.257, 0.0], [4.013, 9.932, 0.0], [0.0, 4.257, 0.0], [0.0, 9.932, 0.0], [6.02, 8.514, 0.0], [6.02, 2.838, 0.0], [2.007, 8.514, 0.0], [2.007, 2.838, 0.0], [6.02, 7.095, 2.007], [6.02, 1.419, 2.007], [2.007, 7.095, 2.007], [2.007, 1.419, 2.007], [0.0, 0.0, 2.007], [0.0, 5.676, 2.007], [4.013, 0.0, 2.007], [4.013, 5.676, 2.007], [0.0, 9.932, 4.013], [0.0, 4.257, 4.013], [4.013, 9.932, 4.013], [4.013, 4.257, 4.013], [2.007, 2.838, 4.013], [2.007, 8.514, 4.013], [6.02, 2.838, 4.013], [6.02, 8.514, 4.013], [2.007, 1.419, 6.02], [2.007, 7.095, 6.02], [6.02, 1.419, 6.02], [6.02, 7.095, 6.02], [4.013, 5.676, 6.02], [4.013, 0.0, 6.02], [0.0, 5.676, 6.02], [0.0, 0.0, 6.02], [6.018, 8.552, 7.958], [2.005, 8.552, 7.958], [4.012, 9.961, 8.018], [8.025, 9.961, 8.018], [8.024, 4.232, 8.059], [4.011, 4.232, 8.06], [2.005, 2.802, 8.117], [6.018, 2.802, 8.117], [2.007, 7.122, 9.922], [6.02, 7.122, 9.922], [4.011, 0.032, 10.016], [8.024, 0.032, 10.016], [8.026, 5.67, 10.071], [4.012, 5.67, 10.071], [2.004, 1.442, 10.222], [6.018, 1.441, 10.222], [2.003, 8.569, 11.882], [6.017, 8.569, 11.882], [8.023, 10.005, 12.06], [4.01, 10.005, 12.06], [8.02, 4.62, 12.366], [4.006, 4.62, 12.366], [2.006, 1.805, 12.79], [6.019, 1.805, 12.79], [6.016, 6.398, 13.349], [2.002, 6.398, 13.349], [8.025, 0.425, 13.54], [4.012, 0.425, 13.54], [8.024, 2.856, 13.827], [4.011, 2.856, 13.827], [4.01, 5.438, 14.658], [8.024, 5.438, 14.658], [6.018, 10.619, 14.668], [2.005, 10.619, 14.668], [6.017, 3.815, 15.234], [2.003, 3.815, 15.234], [8.023, 7.931, 15.439], [4.01, 7.931, 15.439], [8.024, 1.275, 15.946], [4.01, 1.275, 15.946], [2.005, 6.356, 16.07], [6.018, 6.356, 16.07], [6.018, 9.0, 16.606], [2.005, 9.001, 16.606], [6.018, 0.203, 17.27], [2.005, 0.203, 17.27], [8.026, 5.349, 17.379], [4.013, 5.349, 17.379], [4.012, 9.997, 17.901], [8.025, 9.997, 17.901], [6.018, 2.721, 18.011], [2.005, 2.721, 18.011], [2.005, 7.361, 18.523], [6.018, 7.361, 18.523], [4.012, 1.16, 18.665], [8.026, 1.16, 18.665], [4.012, 3.743, 19.272], [8.025, 3.743, 19.272], [4.012, 6.32, 19.88], [8.025, 6.32, 19.88], [6.02, 0.12, 20.021], [2.006, 0.12, 20.021], [2.005, 4.758, 20.536], [6.019, 4.758, 20.537], [4.012, 8.835, 20.644], [8.025, 8.835, 20.644], [8.025, 2.13, 21.163], [4.012, 2.13, 21.163], [2.006, 7.277, 21.274], [6.019, 7.277, 21.274], [2.006, 9.836, 21.939], [6.019, 9.836, 21.939]]}, "structure_relaxed_in_r2scan": {"lattice_angstrom": [[8.027, 0.0, 0.0], [0.0, 11.351, 0.0], [-2.014, 0.38, 38.531]], "species": ["Ni", "Ni", "Sn", "Sn", "Sn", "Sn", "Sn", "Sn", "Sn", "Sn", "Ni", "Ni", "Ni", "Ni", "Ni", "Ni", "Sn", "Sn", "Ge", "Ge", "Ge", "Ge", "Ge", "Ge", "Ge", "Ge", "Ge", "Ge", "Ge", "Ge", "Ge", "Ge", "Ge", "Ge", "Ge", "Ge", "Ge", "Ge", "Ge", "Ge", "Ge", "Ge", "Ge", "Ge", "Ge", "Ge", "Ge", "Ge", "Ge", "Ge", "Ge", "Ge", "Ge", "Ge", "Ge", "Ge", "Ge", "Ge", "Ge", "Ge", "Ge", "Ge", "Ge", "Ge", "Ge", "Ge", "Ge", "Ge", "Ge", "Ge", "Ge", "Ge", "Ge", "Ge", "Ge", "Ge", "Ge", "Ge", "Ge", "Ge", "Ge", "Ge", "Ge", "Ge", "Ge", "Ge", "Ge", "Ge", "Ge", "Ge", "Ge", "Ge", "Ge", "Ge", "Ge", "Ge", "Ge", "Ge", "Ge", "Ge", "Ge", "Ge", "Ge", "Ge", "Ge", "Ge", "Ge", "Ge", "Ge", "Ge", "Ge", "Ge", "Ge", "Ge", "Ge", "Ge", "Ge", "Ge", "Ge", "Ge", "Ge", "Ge", "Sn", "Sn", "Ni", "Ni", "Ni", "Ni", "Ni", "Ni", "Sn", "Sn", "Sn", "Sn", "Sn", "Sn", "Sn", "Sn", "Ni", "Ni", "Ni", "Ni", "Ni", "Ni", "Sn", "Sn", "Sn", "Sn", "Sn", "Sn", "Sn", "Sn", "Ni", "Ni", "Ni", "Ni", "Ni", "Ni", "Sn", "Sn", "Sn", "Sn", "Sn", "Sn", "Sn", "Sn", "Ni", "Ni", "Ni", "Ni"], "cartesian_positions_angstrom": [[8.031, 0.727, -16.06], [4.018, 0.727, -16.06], [6.025, 5.852, -15.945], [2.012, 5.852, -15.945], [2.012, 10.512, -15.423], [6.025, 10.512, -15.423], [4.019, 3.272, -15.213], [8.032, 3.272, -15.212], [8.032, 7.803, -14.666], [4.019, 7.803, -14.666], [2.011, 1.653, -14.621], [6.025, 1.653, -14.621], [6.025, 4.241, -13.827], [2.012, 4.241, -13.827], [2.011, 6.651, -13.528], [6.025, 6.651, -13.528], [4.018, 0.703, -13.319], [8.031, 0.703, -13.319], [8.032, 5.278, -12.772], [4.019, 5.278, -12.772], [6.027, 2.498, -12.33], [2.014, 2.498, -12.33], [2.008, 8.434, -12.042], [6.021, 8.434, -12.042], [8.028, 9.861, -11.879], [4.014, 9.861, -11.879], [4.015, 5.642, -10.21], [8.028, 5.642, -10.21], [2.006, 1.417, -10.04], [6.02, 1.417, -10.04], [6.021, 7.058, -10.002], [2.008, 7.058, -10.002], [8.026, 11.329, -9.923], [4.013, 11.329, -9.923], [8.027, 4.29, -8.11], [4.014, 4.29, -8.11], [6.02, 2.869, -8.047], [2.007, 2.869, -8.047], [6.021, 8.49, -8.018], [2.008, 8.49, -8.018], [8.028, 9.895, -7.959], [4.014, 9.895, -7.959], [6.02, 7.095, -6.02], [6.02, 1.419, -6.02], [2.007, 7.095, -6.02], [2.007, 1.419, -6.02], [0.0, 0.0, -6.02], [0.0, 5.676, -6.02], [4.013, 0.0, -6.02], [4.013, 5.676, -6.02], [0.0, 9.932, -4.013], [0.0, 4.257, -4.013], [4.013, 9.932, -4.013], [4.013, 4.257, -4.013], [2.007, 2.838, -4.013], [2.007, 8.514, -4.013], [6.02, 2.838, -4.013], [6.02, 8.514, -4.013], [2.007, 1.419, -2.007], [2.007, 7.095, -2.007], [6.02, 1.419, -2.007], [6.02, 7.095, -2.007], [4.013, 5.676, -2.007], [4.013, 0.0, -2.007], [0.0, 5.676, -2.007], [0.0, 0.0, -2.007], [4.013, 4.257, 0.0], [4.013, 9.932, 0.0], [0.0, 4.257, 0.0], [0.0, 9.932, 0.0], [6.02, 8.514, 0.0], [6.02, 2.838, 0.0], [2.007, 8.514, 0.0], [2.007, 2.838, 0.0], [6.02, 7.095, 2.007], [6.02, 1.419, 2.007], [2.007, 7.095, 2.007], [2.007, 1.419, 2.007], [0.0, 0.0, 2.007], [0.0, 5.676, 2.007], [4.013, 0.0, 2.007], [4.013, 5.676, 2.007], [0.0, 9.932, 4.013], [0.0, 4.257, 4.013], [4.013, 9.932, 4.013], [4.013, 4.257, 4.013], [2.007, 2.838, 4.013], [2.007, 8.514, 4.013], [6.02, 2.838, 4.013], [6.02, 8.514, 4.013], [2.007, 1.419, 6.02], [2.007, 7.095, 6.02], [6.02, 1.419, 6.02], [6.02, 7.095, 6.02], [4.013, 5.676, 6.02], [4.013, 0.0, 6.02], [0.0, 5.676, 6.02], [0.0, 0.0, 6.02], [6.019, 8.55, 7.96], [2.006, 8.55, 7.96], [4.012, 9.956, 8.018], [8.026, 9.956, 8.018], [8.026, 4.226, 8.049], [4.013, 4.226, 8.049], [2.006, 2.805, 8.11], [6.019, 2.805, 8.11], [2.007, 7.118, 9.925], [6.02, 7.118, 9.925], [4.012, 0.036, 10.002], [8.026, 0.036, 10.002], [8.027, 5.678, 10.042], [4.013, 5.678, 10.042], [2.006, 1.452, 10.211], [6.019, 1.452, 10.211], [2.006, 8.586, 11.882], [6.019, 8.586, 11.882], [8.026, 10.014, 12.045], [4.013, 10.014, 12.045], [8.023, 4.597, 12.333], [4.01, 4.597, 12.333], [2.004, 1.814, 12.775], [6.017, 1.814, 12.775], [6.018, 6.393, 13.322], [2.005, 6.393, 13.322], [8.025, 0.443, 13.534], [4.012, 0.443, 13.534], [8.024, 2.854, 13.83], [4.011, 2.854, 13.83], [4.012, 5.442, 14.625], [8.025, 5.442, 14.625], [6.018, 10.643, 14.672], [2.005, 10.643, 14.672], [6.018, 3.823, 15.215], [2.005, 3.823, 15.215], [8.025, 7.934, 15.429], [4.012, 7.934, 15.429], [8.025, 1.243, 15.95], [4.012, 1.243, 15.95], [2.006, 6.367, 16.065], [6.019, 6.367, 16.065], [6.018, 8.992, 16.59], [2.005, 8.992, 16.59], [6.018, 0.169, 17.293], [2.005, 0.169, 17.293], [8.025, 5.355, 17.387], [4.012, 5.355, 17.387], [4.011, 9.987, 17.927], [8.025, 9.987, 17.927], [6.018, 2.741, 17.958], [2.005, 2.741, 17.958], [2.005, 7.344, 18.522], [6.018, 7.344, 18.522], [4.012, 1.2, 18.629], [8.025, 1.2, 18.629], [4.012, 3.738, 19.268], [8.025, 3.738, 19.268], [4.012, 6.275, 19.908], [8.025, 6.275, 19.908], [6.018, 0.132, 20.014], [2.005, 0.132, 20.014], [2.005, 4.735, 20.576], [6.019, 4.735, 20.576], [4.012, 8.84, 20.61], [8.025, 8.84, 20.61], [8.024, 2.12, 21.15], [4.011, 2.12, 21.15], [2.006, 7.306, 21.246], [6.019, 7.306, 21.246], [2.005, 9.834, 21.947], [6.019, 9.834, 21.947]]}}, {"contact_face": "(11-1)", "contact_strains_percent": [1.6, -4.3], "area_angstrom2": 113.9, "formula": "Ge130Ni36Sn48", "electron_barrier_eV": 0.66, "hole_barrier_eV": -0.0, "interface_energy_J_per_m2": 0.83, "k_mesh": [4, 2, 1], "largest_force_eV_per_angstrom": 0.041, "relaxation_settled": true, "thickest_mixed_layer_angstrom": 0.0, "contact_atoms": 84, "contact_atoms_over_3.6_angstrom_from_the_semiconductors": 54, "structure_from_the_learned_potential": {"lattice_angstrom": [[4.013, 5.676, 0.0], [-12.04, 11.351, 0.0], [4.927, -1.93, 39.223]], "species": ["Sn", "Sn", "Sn", "Sn", "Sn", "Sn", "Sn", "Sn", "Sn", "Ni", "Ni", "Ni", "Ni", "Ni", "Ni", "Ni", "Ni", "Ni", "Sn", "Sn", "Sn", "Sn", "Sn", "Sn", "Ge", "Ge", "Ge", "Ge", "Ge", "Ge", "Ge", "Ge", "Ge", "Ge", "Ge", "Ge", "Ge", "Ge", "Ge", "Ge", "Ge", "Ge", "Ge", "Ge", "Ge", "Ge", "Ge", "Ge", "Ge", "Ge", "Ge", "Ge", "Ge", "Ge", "Ge", "Ge", "Ge", "Ge", "Ge", "Ge", "Ge", "Ge", "Ge", "Ge", "Ge", "Ge", "Ge", "Ge", "Ge", "Ge", "Ge", "Ge", "Ge", "Ge", "Ge", "Ge", "Ge", "Ge", "Ge", "Ge", "Ge", "Ge", "Ge", "Ge", "Ge", "Ge", "Ge", "Ge", "Ge", "Ge", "Ge", "Ge", "Ge", "Ge", "Ge", "Ge", "Ge", "Ge", "Ge", "Ge", "Ge", "Ge", "Ge", "Ge", "Ge", "Ge", "Ge", "Ge", "Ge", "Ge", "Ge", "Ge", "Ge", "Ge", "Ge", "Ge", "Ge", "Ge", "Ge", "Ge", "Ge", "Ge", "Ge", "Ge", "Ge", "Ge", "Ge", "Ge", "Ge", "Ge", "Ge", "Ge", "Ge", "Ge", "Ge", "Ge", "Ge", "Ge", "Ge", "Ge", "Ge", "Ge", "Ge", "Ge", "Ge", "Ge", "Ge", "Ge", "Ge", "Ge", "Ge", "Ge", "Ge", "Ge", "Sn", "Sn", "Sn", "Sn", "Sn", "Sn", "Ni", "Ni", "Ni", "Ni", "Ni", "Ni", "Ni", "Ni", "Ni", "Sn", "Sn", "Sn", "Sn", "Sn", "Sn", "Sn", "Sn", "Sn", "Sn", "Sn", "Sn", "Ni", "Ni", "Ni", "Ni", "Ni", "Ni", "Ni", "Ni", "Ni", "Sn", "Sn", "Sn", "Sn", "Sn", "Sn", "Sn", "Sn", "Sn", "Sn", "Sn", "Sn", "Ni", "Ni", "Ni", "Ni", "Ni", "Ni", "Ni", "Ni", "Ni", "Sn", "Sn", "Sn"], "cartesian_positions_angstrom": [[-7.481, 11.342, -16.963], [1.874, 5.662, -16.796], [-4.825, 5.698, -16.852], [-9.922, 9.64, -15.98], [-0.592, 3.92, -15.906], [-3.206, 9.636, -15.964], [-8.861, 14.227, -15.566], [0.388, 8.589, -15.558], [-6.242, 8.635, -15.634], [-5.388, 11.052, -15.43], [-2.777, 5.363, -15.23], [3.967, 5.264, -14.91], [-4.561, 13.542, -14.862], [0.85, 2.208, -14.678], [-2.027, 7.851, -14.587], [-7.879, 10.391, -14.538], [1.456, 4.675, -14.381], [-1.176, 10.34, -14.385], [2.433, 7.09, -13.994], [-6.808, 12.621, -14.06], [-4.363, 7.02, -13.91], [-0.685, 5.975, -13.776], [-3.436, 11.611, -13.76], [-9.95, 11.631, -13.671], [1.896, 2.877, -12.431], [-1.998, 8.569, -12.29], [-7.948, 9.674, -12.328], [-4.037, 4.403, -12.251], [-8.039, 15.694, -12.434], [-6.082, 14.109, -11.993], [-5.851, 8.35, -11.987], [-2.07, 2.934, -11.902], [-0.036, 4.307, -11.848], [-3.995, 9.946, -11.796], [-10.022, 12.783, -10.261], [-8.049, 11.226, -10.229], [-1.988, 7.156, -10.148], [4.0, 5.664, -10.228], [-3.975, 5.67, -10.091], [2.024, 7.118, -9.977], [-6.081, 12.701, -9.995], [0.009, 5.747, -9.904], [-5.972, 7.073, -9.927], [-4.002, 11.393, -9.884], [-10.009, 14.13, -8.119], [-1.994, 8.498, -8.065], [-8.067, 9.954, -8.082], [-8.045, 15.643, -8.112], [-3.995, 4.262, -8.053], [-6.061, 14.188, -8.034], [0.04, 4.235, -7.989], [-1.982, 2.855, -7.989], [-6.034, 8.547, -7.988], [-4.002, 9.913, -7.967], [-6.02, 12.77, -6.02], [-2.007, 7.095, -6.02], [-6.02, 7.095, -6.02], [-10.033, 12.77, -6.02], [2.007, 7.095, -6.02], [-8.027, 11.351, -6.02], [-4.013, 5.676, -6.02], [-4.013, 11.351, -6.02], [0.0, 0.0, -6.02], [0.0, 5.676, -6.02], [-8.027, 9.932, -4.013], [-4.013, 4.257, -4.013], [-4.013, 9.932, -4.013], [-8.027, 15.608, -4.013], [0.0, 4.257, -4.013], [-6.02, 14.189, -4.013], [-2.007, 8.514, -4.013], [-6.02, 8.514, -4.013], [-10.033, 14.189, -4.013], [-2.007, 2.838, -4.013], [-6.02, 12.77, -2.007], [-2.007, 7.095, -2.007], [-6.02, 7.095, -2.007], [-10.033, 12.77, -2.007], [2.007, 7.095, -2.007], [-8.027, 11.351, -2.007], [-4.013, 5.676, -2.007], [-4.013, 11.351, -2.007], [-12.04, 11.351, -2.007], [0.0, 5.676, -2.007], [-8.027, 9.932, 0.0], [-4.013, 4.257, 0.0], [-4.013, 9.932, 0.0], [-8.027, 15.608, 0.0], [0.0, 4.257, 0.0], [-6.02, 14.189, 0.0], [-2.007, 8.514, 0.0], [-6.02, 8.514, 0.0], [-10.033, 14.189, 0.0], [-2.007, 2.838, 0.0], [-6.02, 12.77, 2.007], [-2.007, 7.095, 2.007], [-6.02, 7.095, 2.007], [-10.033, 12.77, 2.007], [2.007, 7.095, 2.007], [-8.027, 11.351, 2.007], [-4.013, 5.676, 2.007], [-4.013, 11.351, 2.007], [0.0, 0.0, 2.007], [0.0, 5.676, 2.007], [-8.027, 9.932, 4.013], [-4.013, 4.257, 4.013], [-4.013, 9.932, 4.013], [-8.027, 15.608, 4.013], [0.0, 4.257, 4.013], [-6.02, 14.189, 4.013], [-2.007, 8.514, 4.013], [-6.02, 8.514, 4.013], [-10.033, 14.189, 4.013], [-2.007, 2.838, 4.013], [-6.02, 12.77, 6.02], [-2.007, 7.095, 6.02], [-6.02, 7.095, 6.02], [-10.033, 12.77, 6.02], [2.007, 7.095, 6.02], [-8.027, 11.351, 6.02], [-4.013, 5.676, 6.02], [-4.013, 11.351, 6.02], [0.0, 0.0, 6.02], [0.0, 5.676, 6.02], [-6.032, 14.208, 7.966], [-8.014, 9.898, 7.987], [-0.022, 4.241, 7.99], [-2.043, 2.86, 7.99], [-3.976, 9.93, 8.03], [1.99, 2.834, 8.054], [-8.039, 15.625, 8.068], [-5.983, 8.49, 8.083], [-1.99, 8.479, 8.111], [-4.036, 4.313, 8.117], [-6.034, 12.723, 9.88], [-8.077, 11.369, 9.926], [1.996, 7.026, 9.908], [-0.019, 5.655, 9.977], [-3.956, 11.414, 9.993], [-10.07, 12.777, 10.093], [-8.045, 16.97, 10.15], [-1.994, 7.111, 10.23], [-6.0, 7.212, 10.226], [-4.021, 5.666, 10.255], [-6.044, 14.166, 11.793], [-1.972, 2.794, 11.853], [0.063, 4.162, 11.9], [-8.198, 10.081, 11.98], [-3.952, 10.002, 11.988], [-10.012, 14.044, 12.256], [-8.035, 15.552, 12.291], [-6.101, 8.763, 12.324], [-1.998, 8.424, 12.441], [-3.912, 4.22, 12.421], [-4.114, 6.801, 13.675], [-6.6, 12.506, 13.76], [2.688, 6.792, 13.771], [-9.685, 11.419, 13.908], [-0.429, 5.676, 13.998], [-3.232, 11.489, 14.06], [-8.858, 13.776, 14.382], [0.546, 8.091, 14.392], [-6.176, 8.05, 14.534], [-8.007, 16.27, 14.588], [-2.857, 4.886, 14.681], [-5.481, 10.576, 14.871], [-1.974, 7.51, 14.873], [0.767, 1.73, 15.221], [-4.648, 13.065, 15.428], [-7.81, 9.807, 15.639], [1.62, 4.177, 15.56], [-1.169, 9.883, 15.564], [-6.829, 14.482, 15.962], [-1.415, 3.171, 15.905], [-4.125, 8.802, 15.975], [-9.222, 12.743, 16.848], [0.135, 7.105, 16.8], [-6.568, 7.099, 16.959], [-0.252, 0.28, 17.113], [-2.952, 5.985, 17.048], [-5.673, 11.63, 17.257], [0.64, 2.748, 17.62], [-2.043, 8.392, 17.545], [-8.776, 8.433, 17.753], [1.427, 5.256, 17.944], [-5.285, 5.234, 17.991], [-7.988, 10.918, 18.036], [-7.229, 13.462, 18.404], [-1.807, 2.106, 18.327], [-4.481, 7.748, 18.394], [-10.349, 10.21, 18.895], [-0.928, 4.535, 18.807], [-3.622, 10.196, 18.842], [0.035, 9.106, 19.107], [-6.707, 9.117, 19.232], [-9.38, 14.786, 19.18], [-5.141, 13.085, 20.115], [0.262, 1.726, 20.041], [-2.413, 7.395, 19.987], [1.232, 6.301, 20.33], [-5.496, 6.312, 20.38], [-8.186, 11.974, 20.42], [-1.891, 3.052, 20.818], [-4.639, 8.762, 20.821], [-7.309, 14.406, 20.897], [-1.131, 5.6, 21.189], [-3.835, 11.279, 21.23], [-10.542, 11.259, 21.281], [-9.758, 13.764, 21.597], [-0.344, 8.081, 21.466], [-7.075, 8.116, 21.672], [3.177, 4.88, 22.11], [-3.443, 4.883, 21.97], [-6.167, 10.524, 22.174]]}, "structure_relaxed_in_r2scan": {"lattice_angstrom": [[4.013, 5.676, 0.0], [-12.04, 11.351, 0.0], [4.912, -1.933, 39.238]], "species": ["Sn", "Sn", "Sn", "Sn", "Sn", "Sn", "Sn", "Sn", "Sn", "Ni", "Ni", "Ni", "Ni", "Ni", "Ni", "Ni", "Ni", "Ni", "Sn", "Sn", "Sn", "Sn", "Sn", "Sn", "Ge", "Ge", "Ge", "Ge", "Ge", "Ge", "Ge", "Ge", "Ge", "Ge", "Ge", "Ge", "Ge", "Ge", "Ge", "Ge", "Ge", "Ge", "Ge", "Ge", "Ge", "Ge", "Ge", "Ge", "Ge", "Ge", "Ge", "Ge", "Ge", "Ge", "Ge", "Ge", "Ge", "Ge", "Ge", "Ge", "Ge", "Ge", "Ge", "Ge", "Ge", "Ge", "Ge", "Ge", "Ge", "Ge", "Ge", "Ge", "Ge", "Ge", "Ge", "Ge", "Ge", "Ge", "Ge", "Ge", "Ge", "Ge", "Ge", "Ge", "Ge", "Ge", "Ge", "Ge", "Ge", "Ge", "Ge", "Ge", "Ge", "Ge", "Ge", "Ge", "Ge", "Ge", "Ge", "Ge", "Ge", "Ge", "Ge", "Ge", "Ge", "Ge", "Ge", "Ge", "Ge", "Ge", "Ge", "Ge", "Ge", "Ge", "Ge", "Ge", "Ge", "Ge", "Ge", "Ge", "Ge", "Ge", "Ge", "Ge", "Ge", "Ge", "Ge", "Ge", "Ge", "Ge", "Ge", "Ge", "Ge", "Ge", "Ge", "Ge", "Ge", "Ge", "Ge", "Ge", "Ge", "Ge", "Ge", "Ge", "Ge", "Ge", "Ge", "Ge", "Ge", "Ge", "Ge", "Ge", "Ge", "Ge", "Sn", "Sn", "Sn", "Sn", "Sn", "Sn", "Ni", "Ni", "Ni", "Ni", "Ni", "Ni", "Ni", "Ni", "Ni", "Sn", "Sn", "Sn", "Sn", "Sn", "Sn", "Sn", "Sn", "Sn", "Sn", "Sn", "Sn", "Ni", "Ni", "Ni", "Ni", "Ni", "Ni", "Ni", "Ni", "Ni", "Sn", "Sn", "Sn", "Sn", "Sn", "Sn", "Sn", "Sn", "Sn", "Sn", "Sn", "Sn", "Ni", "Ni", "Ni", "Ni", "Ni", "Ni", "Ni", "Ni", "Ni", "Sn", "Sn", "Sn"], "cartesian_positions_angstrom": [[-7.476, 11.336, -16.97], [1.877, 5.653, -16.792], [-4.81, 5.694, -16.861], [-9.909, 9.641, -15.996], [-0.613, 3.925, -15.9], [-3.217, 9.642, -15.975], [-8.851, 14.226, -15.552], [0.369, 8.585, -15.547], [-6.229, 8.613, -15.645], [-5.406, 11.052, -15.45], [-2.789, 5.38, -15.243], [3.982, 5.249, -14.831], [-4.555, 13.551, -14.897], [0.846, 2.209, -14.698], [-2.055, 7.864, -14.566], [-7.864, 10.37, -14.517], [1.455, 4.657, -14.388], [-1.188, 10.338, -14.394], [2.44, 7.085, -13.995], [-6.791, 12.622, -14.048], [-4.411, 7.027, -13.86], [-0.71, 5.979, -13.783], [-3.47, 11.612, -13.768], [-9.922, 11.649, -13.696], [1.892, 2.857, -12.377], [-2.019, 8.549, -12.255], [-7.92, 9.668, -12.294], [-4.066, 4.391, -12.244], [-8.05, 15.676, -12.422], [-6.068, 14.132, -11.973], [-5.818, 8.393, -11.927], [-2.091, 2.924, -11.907], [-0.048, 4.308, -11.846], [-3.974, 9.966, -11.761], [-10.03, 12.778, -10.221], [-8.042, 11.225, -10.218], [-2.0, 7.151, -10.129], [4.0, 5.654, -10.225], [-3.976, 5.66, -10.081], [2.029, 7.117, -9.967], [-6.088, 12.714, -9.979], [0.008, 5.75, -9.901], [-5.961, 7.077, -9.901], [-4.0, 11.424, -9.866], [-10.013, 14.146, -8.103], [-1.995, 8.512, -8.057], [-8.064, 9.95, -8.079], [-8.039, 15.643, -8.106], [-3.99, 4.258, -8.046], [-6.058, 14.191, -8.022], [0.031, 4.24, -7.989], [-1.987, 2.852, -7.985], [-6.03, 8.554, -7.979], [-4.003, 9.924, -7.965], [-6.02, 12.77, -6.02], [-2.007, 7.095, -6.02], [-6.02, 7.095, -6.02], [-10.033, 12.77, -6.02], [2.007, 7.095, -6.02], [-8.027, 11.351, -6.02], [-4.013, 5.676, -6.02], [-4.013, 11.351, -6.02], [0.0, 0.0, -6.02], [0.0, 5.676, -6.02], [-8.027, 9.932, -4.013], [-4.013, 4.257, -4.013], [-4.013, 9.932, -4.013], [-8.027, 15.608, -4.013], [0.0, 4.257, -4.013], [-6.02, 14.189, -4.013], [-2.007, 8.514, -4.013], [-6.02, 8.514, -4.013], [-10.033, 14.189, -4.013], [-2.007, 2.838, -4.013], [-6.02, 12.77, -2.007], [-2.007, 7.095, -2.007], [-6.02, 7.095, -2.007], [-10.033, 12.77, -2.007], [2.007, 7.095, -2.007], [-8.027, 11.351, -2.007], [-4.013, 5.676, -2.007], [-4.013, 11.351, -2.007], [-12.04, 11.351, -2.007], [0.0, 5.676, -2.007], [-8.027, 9.932, 0.0], [-4.013, 4.257, 0.0], [-4.013, 9.932, 0.0], [-8.027, 15.608, 0.0], [0.0, 4.257, 0.0], [-6.02, 14.189, 0.0], [-2.007, 8.514, 0.0], [-6.02, 8.514, 0.0], [-10.033, 14.189, 0.0], [-2.007, 2.838, 0.0], [-6.02, 12.77, 2.007], [-2.007, 7.095, 2.007], [-6.02, 7.095, 2.007], [-10.033, 12.77, 2.007], [2.007, 7.095, 2.007], [-8.027, 11.351, 2.007], [-4.013, 5.676, 2.007], [-4.013, 11.351, 2.007], [0.0, 0.0, 2.007], [0.0, 5.676, 2.007], [-8.027, 9.932, 4.013], [-4.013, 4.257, 4.013], [-4.013, 9.932, 4.013], [-8.027, 15.608, 4.013], [0.0, 4.257, 4.013], [-6.02, 14.189, 4.013], [-2.007, 8.514, 4.013], [-6.02, 8.514, 4.013], [-10.033, 14.189, 4.013], [-2.007, 2.838, 4.013], [-6.02, 12.77, 6.02], [-2.007, 7.095, 6.02], [-6.02, 7.095, 6.02], [-10.033, 12.77, 6.02], [2.007, 7.095, 6.02], [-8.027, 11.351, 6.02], [-4.013, 5.676, 6.02], [-4.013, 11.351, 6.02], [0.0, 0.0, 6.02], [0.0, 5.676, 6.02], [-6.032, 14.198, 7.963], [-8.017, 9.891, 7.977], [-0.019, 4.244, 7.984], [-2.037, 2.856, 7.988], [-3.976, 9.931, 8.021], [1.984, 2.838, 8.045], [-8.039, 15.61, 8.057], [-5.983, 8.496, 8.077], [-1.994, 8.48, 8.104], [-4.034, 4.301, 8.101], [-6.035, 12.697, 9.862], [-8.088, 11.37, 9.897], [1.998, 7.023, 9.9], [-0.022, 5.656, 9.964], [-3.946, 11.408, 9.976], [-10.072, 12.788, 10.08], [-8.034, 16.973, 10.126], [-1.993, 7.119, 10.222], [-6.006, 7.222, 10.214], [-4.017, 5.673, 10.214], [-6.062, 14.156, 11.756], [-1.958, 2.792, 11.843], [0.084, 4.174, 11.904], [-8.23, 10.052, 11.921], [-3.965, 9.989, 11.967], [-9.982, 14.058, 12.241], [-8.014, 15.575, 12.25], [-6.127, 8.781, 12.289], [-1.983, 8.447, 12.418], [-3.903, 4.239, 12.364], [-4.134, 6.789, 13.691], [-6.563, 12.51, 13.763], [2.715, 6.793, 13.778], [-9.633, 11.419, 13.853], [-0.433, 5.686, 13.992], [-3.244, 11.5, 14.041], [-8.845, 13.784, 14.389], [0.551, 8.112, 14.393], [-6.185, 8.077, 14.51], [-7.977, 16.259, 14.56], [-2.85, 4.884, 14.691], [-5.479, 10.571, 14.891], [-1.982, 7.524, 14.81], [0.785, 1.716, 15.235], [-4.626, 13.07, 15.443], [-7.816, 9.835, 15.639], [1.641, 4.186, 15.542], [-1.18, 9.892, 15.545], [-6.814, 14.481, 15.969], [-1.39, 3.17, 15.896], [-4.136, 8.804, 15.986], [-9.232, 12.752, 16.855], [0.135, 7.116, 16.791], [-6.567, 7.109, 16.962], [-0.237, 0.272, 17.105], [-2.959, 6.004, 17.045], [-5.661, 11.648, 17.272], [0.642, 2.781, 17.607], [-2.043, 8.419, 17.523], [-8.79, 8.474, 17.757], [1.436, 5.261, 17.939], [-5.284, 5.232, 17.997], [-7.99, 10.932, 18.052], [-7.251, 13.441, 18.438], [-1.807, 2.074, 18.31], [-4.49, 7.737, 18.401], [-10.366, 10.225, 18.893], [-0.933, 4.536, 18.781], [-3.632, 10.199, 18.838], [0.039, 9.099, 19.104], [-6.722, 9.114, 19.254], [-9.393, 14.783, 19.204], [-5.153, 13.091, 20.126], [0.267, 1.73, 20.028], [-2.406, 7.399, 19.976], [1.239, 6.288, 20.339], [-5.495, 6.313, 20.39], [-8.193, 11.977, 20.45], [-1.877, 3.072, 20.793], [-4.639, 8.776, 20.827], [-7.32, 14.438, 20.922], [-1.139, 5.581, 21.178], [-3.845, 11.28, 21.231], [-10.563, 11.252, 21.293], [-9.77, 13.732, 21.624], [-0.339, 8.039, 21.473], [-7.086, 8.091, 21.705], [3.149, 4.89, 22.126], [-3.468, 4.864, 21.96], [-6.17, 10.508, 22.183]]}}, {"contact_face": "(31-1)", "contact_strains_percent": [2.6, -4.1], "area_angstrom2": 91.1, "formula": "Ge104Ni28Sn40", "electron_barrier_eV": 0.72, "hole_barrier_eV": -0.06, "interface_energy_J_per_m2": 0.79, "k_mesh": [4, 2, 1], "largest_force_eV_per_angstrom": 0.033, "relaxation_settled": true, "thickest_mixed_layer_angstrom": 0.0, "contact_atoms": 68, "contact_atoms_over_3.6_angstrom_from_the_semiconductors": 52, "structure_from_the_learned_potential": {"lattice_angstrom": [[4.013, 5.676, 0.0], [-12.04, 5.676, 0.0], [4.728, -3.371, 40.379]], "species": ["Sn", "Sn", "Sn", "Sn", "Ni", "Ni", "Ni", "Ni", "Ni", "Ni", "Sn", "Sn", "Sn", "Sn", "Sn", "Ni", "Ni", "Sn", "Sn", "Sn", "Ge", "Ge", "Ge", "Ge", "Ge", "Ge", "Ge", "Ge", "Ge", "Ge", "Ge", "Ge", "Ge", "Ge", "Ge", "Ge", "Ge", "Ge", "Ge", "Ge", "Ge", "Ge", "Ge", "Ge", "Ge", "Ge", "Ge", "Ge", "Ge", "Ge", "Ge", "Ge", "Ge", "Ge", "Ge", "Ge", "Ge", "Ge", "Ge", "Ge", "Ge", "Ge", "Ge", "Ge", "Ge", "Ge", "Ge", "Ge", "Ge", "Ge", "Ge", "Ge", "Ge", "Ge", "Ge", "Ge", "Ge", "Ge", "Ge", "Ge", "Ge", "Ge", "Ge", "Ge", "Ge", "Ge", "Ge", "Ge", "Ge", "Ge", "Ge", "Ge", "Ge", "Ge", "Ge", "Ge", "Ge", "Ge", "Ge", "Ge", "Ge", "Ge", "Ge", "Ge", "Ge", "Ge", "Ge", "Ge", "Ge", "Ge", "Ge", "Ge", "Ge", "Ge", "Ge", "Ge", "Ge", "Ge", "Ge", "Ge", "Ge", "Ge", "Ge", "Ge", "Sn", "Sn", "Sn", "Ni", "Ni", "Sn", "Sn", "Sn", "Sn", "Sn", "Ni", "Ni", "Ni", "Ni", "Ni", "Ni", "Sn", "Sn", "Sn", "Sn", "Sn", "Sn", "Ni", "Ni", "Sn", "Sn", "Ni", "Ni", "Sn", "Sn", "Ni", "Ni", "Sn", "Sn", "Sn", "Sn", "Ni", "Ni", "Sn", "Sn", "Ni", "Ni", "Sn", "Sn", "Ni", "Ni", "Sn", "Sn"], "cartesian_positions_angstrom": [[-5.627, 5.705, -17.228], [0.41, 2.833, -17.154], [-1.554, 7.852, -17.0], [-7.586, 10.725, -16.98], [-6.169, 8.282, -17.05], [-0.172, 5.426, -17.009], [-7.918, 6.515, -16.041], [-1.848, 3.64, -16.01], [-3.574, 1.748, -15.478], [-9.602, 4.644, -15.489], [1.806, 4.851, -15.341], [-4.186, 7.677, -15.319], [-4.053, 4.285, -14.806], [-10.11, 7.088, -14.615], [-7.044, 8.405, -14.552], [-1.857, 8.072, -14.435], [-7.915, 10.934, -14.394], [-7.258, 4.752, -14.375], [-1.03, 5.603, -14.375], [-1.311, 1.808, -14.255], [-8.064, 10.16, -12.175], [2.045, 2.885, -12.2], [-1.996, 8.35, -12.103], [-0.014, 4.327, -12.111], [-4.022, 4.157, -12.061], [-6.106, 8.616, -11.999], [-1.956, 2.837, -11.893], [-7.978, 4.167, -11.896], [-10.049, 7.166, -10.124], [-4.014, 5.664, -10.094], [-6.028, 7.088, -10.078], [-1.986, 7.041, -10.044], [0.014, 0.027, -10.038], [0.033, 5.66, -10.039], [-8.054, 5.718, -10.028], [-1.987, 1.404, -9.95], [-2.013, 8.502, -8.05], [-6.014, 8.496, -8.046], [-10.021, 8.506, -8.049], [-4.029, 4.273, -8.052], [-8.011, 9.937, -8.042], [-8.033, 4.268, -8.034], [0.015, 4.255, -8.027], [-2.012, 2.861, -7.994], [-6.02, 7.095, -6.02], [-2.007, 7.095, -6.02], [-10.033, 7.095, -6.02], [-2.007, 1.419, -6.02], [-8.027, 5.676, -6.02], [-4.013, 5.676, -6.02], [0.0, 0.0, -6.02], [0.0, 5.676, -6.02], [-8.027, 4.257, -4.013], [-4.013, 4.257, -4.013], [-8.027, 9.932, -4.013], [0.0, 4.257, -4.013], [-6.02, 8.514, -4.013], [-6.02, 2.838, -4.013], [2.007, 2.838, -4.013], [-2.007, 2.838, -4.013], [-6.02, 7.095, -2.007], [-2.007, 7.095, -2.007], [-10.033, 7.095, -2.007], [-2.007, 1.419, -2.007], [-8.027, 5.676, -2.007], [-4.013, 5.676, -2.007], [0.0, 0.0, -2.007], [0.0, 5.676, -2.007], [-8.027, 4.257, 0.0], [-4.013, 4.257, 0.0], [-8.027, 9.932, 0.0], [0.0, 4.257, 0.0], [-6.02, 8.514, 0.0], [-6.02, 2.838, 0.0], [2.007, 2.838, 0.0], [-2.007, 2.838, 0.0], [-6.02, 7.095, 2.007], [-2.007, 7.095, 2.007], [-10.033, 7.095, 2.007], [-2.007, 1.419, 2.007], [-8.027, 5.676, 2.007], [-4.013, 5.676, 2.007], [0.0, 0.0, 2.007], [0.0, 5.676, 2.007], [-8.027, 4.257, 4.013], [-4.013, 4.257, 4.013], [-8.027, 9.932, 4.013], [0.0, 4.257, 4.013], [-6.02, 8.514, 4.013], [-6.02, 2.838, 4.013], [2.007, 2.838, 4.013], [-2.007, 2.838, 4.013], [-6.02, 7.095, 6.02], [-2.007, 7.095, 6.02], [-10.033, 7.095, 6.02], [-2.007, 1.419, 6.02], [-8.027, 5.676, 6.02], [-4.013, 5.676, 6.02], [0.0, 0.0, 6.02], [0.0, 5.676, 6.02], [0.005, 4.233, 7.995], [-2.024, 2.841, 8.026], [-4.027, 4.266, 8.051], [-6.014, 8.504, 8.033], [-8.033, 4.274, 8.046], [-2.021, 8.509, 8.042], [-10.017, 8.5, 8.052], [-8.021, 9.947, 8.053], [-0.023, 5.694, 9.949], [-6.0, 7.052, 10.026], [-2.044, 1.437, 10.039], [-2.026, 7.069, 10.04], [-0.023, 0.061, 10.046], [-8.023, 5.68, 10.077], [-10.034, 7.11, 10.097], [-4.004, 5.609, 10.126], [-6.076, 8.605, 11.894], [-0.054, 4.255, 11.89], [-7.944, 4.148, 11.998], [2.014, 2.937, 12.069], [-1.997, 2.769, 12.11], [-8.042, 10.098, 12.103], [-4.057, 4.206, 12.197], [-1.974, 8.283, 12.179], [-0.703, 5.285, 14.257], [-0.987, 1.494, 14.375], [-6.798, 8.016, 14.374], [-2.125, 7.514, 14.396], [-8.186, 10.377, 14.433], [-7.011, 4.37, 14.546], [-3.942, 5.684, 14.61], [-10.0, 8.487, 14.812], [-9.867, 5.079, 15.322], [-3.819, 2.242, 15.345], [-4.451, 8.131, 15.485], [1.558, 5.349, 15.478], [-0.162, 3.454, 16.012], [-6.127, 6.254, 16.036], [-1.838, 1.667, 17.012], [-7.881, 4.487, 17.051], [-2.454, 7.723, 16.978], [-8.487, 10.597, 16.999], [-2.423, 4.26, 17.159], [-8.424, 7.062, 17.228], [-5.599, 8.303, 17.753], [0.414, 5.469, 17.744], [-4.147, 2.414, 18.038], [-10.175, 5.256, 18.036], [0.529, 1.957, 17.993], [-5.488, 4.77, 18.009], [-7.839, 9.005, 18.845], [-1.824, 6.165, 18.84], [-2.134, 1.949, 19.627], [-8.161, 4.788, 19.654], [-9.529, 7.145, 19.714], [-3.507, 4.31, 19.7], [-4.076, 6.922, 19.931], [1.946, 4.082, 19.927], [-7.254, 10.991, 20.454], [-1.233, 8.154, 20.451], [-5.816, 5.092, 20.675], [0.207, 2.254, 20.662], [-1.162, 4.613, 20.723], [-7.188, 7.452, 20.75], [2.535, 6.072, 21.53], [-3.482, 8.914, 21.536], [-3.834, 4.631, 22.368], [-9.85, 7.443, 22.385], [0.85, 4.144, 22.339], [-5.178, 6.985, 22.341], [-5.723, 9.603, 22.638], [0.291, 6.768, 22.627]]}, "structure_relaxed_in_r2scan": {"lattice_angstrom": [[4.013, 5.676, 0.0], [-12.04, 5.676, 0.0], [4.754, -3.415, 40.404]], "species": ["Sn", "Sn", "Sn", "Sn", "Ni", "Ni", "Ni", "Ni", "Ni", "Ni", "Sn", "Sn", "Sn", "Sn", "Sn", "Ni", "Ni", "Sn", "Sn", "Sn", "Ge", "Ge", "Ge", "Ge", "Ge", "Ge", "Ge", "Ge", "Ge", "Ge", "Ge", "Ge", "Ge", "Ge", "Ge", "Ge", "Ge", "Ge", "Ge", "Ge", "Ge", "Ge", "Ge", "Ge", "Ge", "Ge", "Ge", "Ge", "Ge", "Ge", "Ge", "Ge", "Ge", "Ge", "Ge", "Ge", "Ge", "Ge", "Ge", "Ge", "Ge", "Ge", "Ge", "Ge", "Ge", "Ge", "Ge", "Ge", "Ge", "Ge", "Ge", "Ge", "Ge", "Ge", "Ge", "Ge", "Ge", "Ge", "Ge", "Ge", "Ge", "Ge", "Ge", "Ge", "Ge", "Ge", "Ge", "Ge", "Ge", "Ge", "Ge", "Ge", "Ge", "Ge", "Ge", "Ge", "Ge", "Ge", "Ge", "Ge", "Ge", "Ge", "Ge", "Ge", "Ge", "Ge", "Ge", "Ge", "Ge", "Ge", "Ge", "Ge", "Ge", "Ge", "Ge", "Ge", "Ge", "Ge", "Ge", "Ge", "Ge", "Ge", "Ge", "Ge", "Sn", "Sn", "Sn", "Ni", "Ni", "Sn", "Sn", "Sn", "Sn", "Sn", "Ni", "Ni", "Ni", "Ni", "Ni", "Ni", "Sn", "Sn", "Sn", "Sn", "Sn", "Sn", "Ni", "Ni", "Sn", "Sn", "Ni", "Ni", "Sn", "Sn", "Ni", "Ni", "Sn", "Sn", "Sn", "Sn", "Ni", "Ni", "Sn", "Sn", "Ni", "Ni", "Sn", "Sn", "Ni", "Ni", "Sn", "Sn"], "cartesian_positions_angstrom": [[-5.622, 5.742, -17.233], [0.421, 2.864, -17.167], [-1.562, 7.866, -17.011], [-7.594, 10.738, -16.986], [-6.202, 8.309, -17.03], [-0.196, 5.45, -16.974], [-7.928, 6.54, -16.058], [-1.844, 3.649, -16.017], [-3.577, 1.794, -15.485], [-9.61, 4.688, -15.494], [1.816, 4.82, -15.352], [-4.174, 7.659, -15.311], [-4.04, 4.318, -14.75], [-10.083, 7.108, -14.543], [-7.003, 8.389, -14.508], [-1.835, 8.068, -14.433], [-7.896, 10.949, -14.387], [-7.262, 4.789, -14.371], [-1.002, 5.609, -14.344], [-1.323, 1.811, -14.248], [-8.064, 10.177, -12.169], [2.049, 2.896, -12.147], [-1.992, 8.334, -12.094], [-0.021, 4.327, -12.094], [-4.025, 4.138, -12.029], [-6.12, 8.629, -11.957], [-1.962, 2.822, -11.873], [-7.973, 4.152, -11.894], [-10.056, 7.152, -10.098], [-4.013, 5.655, -10.071], [-6.027, 7.079, -10.058], [-1.99, 7.03, -10.04], [-0.001, 0.03, -10.023], [0.024, 5.649, -10.011], [-8.056, 5.709, -10.014], [-2.004, 1.395, -9.927], [-2.019, 8.497, -8.052], [-6.014, 8.496, -8.039], [-10.02, 8.508, -8.037], [-4.038, 4.261, -8.042], [-8.01, 9.931, -8.04], [-8.034, 4.261, -8.032], [0.012, 4.24, -8.015], [-2.022, 2.864, -7.988], [-6.02, 7.095, -6.02], [-2.007, 7.095, -6.02], [-10.033, 7.095, -6.02], [-2.007, 1.419, -6.02], [-8.027, 5.676, -6.02], [-4.013, 5.676, -6.02], [0.0, 0.0, -6.02], [0.0, 5.676, -6.02], [-8.027, 4.257, -4.013], [-4.013, 4.257, -4.013], [-8.027, 9.932, -4.013], [0.0, 4.257, -4.013], [-6.02, 8.514, -4.013], [-6.02, 2.838, -4.013], [2.007, 2.838, -4.013], [-2.007, 2.838, -4.013], [-6.02, 7.095, -2.007], [-2.007, 7.095, -2.007], [-10.033, 7.095, -2.007], [-2.007, 1.419, -2.007], [-8.027, 5.676, -2.007], [-4.013, 5.676, -2.007], [0.0, 0.0, -2.007], [0.0, 5.676, -2.007], [-8.027, 4.257, 0.0], [-4.013, 4.257, 0.0], [-8.027, 9.932, 0.0], [0.0, 4.257, 0.0], [-6.02, 8.514, 0.0], [-6.02, 2.838, 0.0], [2.007, 2.838, 0.0], [-2.007, 2.838, 0.0], [-6.02, 7.095, 2.007], [-2.007, 7.095, 2.007], [-10.033, 7.095, 2.007], [-2.007, 1.419, 2.007], [-8.027, 5.676, 2.007], [-4.013, 5.676, 2.007], [0.0, 0.0, 2.007], [0.0, 5.676, 2.007], [-8.027, 4.257, 4.013], [-4.013, 4.257, 4.013], [-8.027, 9.932, 4.013], [0.0, 4.257, 4.013], [-6.02, 8.514, 4.013], [-6.02, 2.838, 4.013], [2.007, 2.838, 4.013], [-2.007, 2.838, 4.013], [-6.02, 7.095, 6.02], [-2.007, 7.095, 6.02], [-10.033, 7.095, 6.02], [-2.007, 1.419, 6.02], [-8.027, 5.676, 6.02], [-4.013, 5.676, 6.02], [0.0, 0.0, 6.02], [0.0, 5.676, 6.02], [0.012, 4.23, 7.986], [-2.022, 2.856, 8.014], [-4.029, 4.263, 8.036], [-6.015, 8.51, 8.031], [-8.035, 4.275, 8.038], [-2.025, 8.516, 8.039], [-10.011, 8.51, 8.041], [-8.017, 9.949, 8.05], [-0.007, 5.701, 9.923], [-5.995, 7.062, 10.011], [-2.036, 1.447, 10.008], [-2.01, 7.065, 10.02], [-0.021, 0.067, 10.036], [-8.024, 5.693, 10.054], [-10.038, 7.116, 10.069], [-3.994, 5.62, 10.095], [-6.081, 8.623, 11.888], [-0.051, 4.274, 11.868], [-7.934, 4.144, 11.952], [2.012, 2.958, 12.027], [-1.994, 2.772, 12.088], [-8.049, 10.116, 12.089], [-4.063, 4.202, 12.144], [-1.977, 8.273, 12.163], [-0.695, 5.292, 14.238], [-1.014, 1.496, 14.339], [-6.798, 7.988, 14.361], [-2.148, 7.505, 14.38], [-8.209, 10.388, 14.426], [-7.05, 4.388, 14.502], [-3.975, 5.673, 14.537], [-10.018, 8.464, 14.749], [-9.884, 5.113, 15.305], [-3.835, 2.281, 15.344], [-4.45, 8.093, 15.485], [1.558, 5.313, 15.477], [-0.178, 3.459, 16.009], [-6.132, 6.242, 16.05], [-1.827, 1.659, 16.967], [-7.86, 4.475, 17.021], [-2.454, 7.723, 16.977], [-8.487, 10.596, 17.003], [-2.444, 4.246, 17.157], [-8.441, 7.043, 17.221], [-5.599, 8.297, 17.744], [0.418, 5.461, 17.736], [-4.158, 2.373, 18.066], [-10.183, 5.217, 18.06], [0.532, 1.969, 17.984], [-5.48, 4.764, 18.015], [-7.841, 8.995, 18.856], [-1.821, 6.153, 18.845], [-2.121, 1.935, 19.623], [-8.153, 4.766, 19.65], [-9.519, 7.157, 19.702], [-3.492, 4.32, 19.695], [-4.081, 6.913, 19.935], [1.938, 4.07, 19.929], [-7.236, 10.981, 20.465], [-1.216, 8.138, 20.46], [-5.819, 5.056, 20.7], [0.208, 2.219, 20.691], [-1.158, 4.61, 20.746], [-7.19, 7.44, 20.772], [2.545, 6.054, 21.538], [-3.476, 8.897, 21.55], [-3.829, 4.609, 22.381], [-9.841, 7.405, 22.412], [0.874, 4.156, 22.334], [-5.152, 7.001, 22.329], [-5.716, 9.588, 22.658], [0.302, 6.751, 22.65]]}}, {"contact_face": "(001)", "contact_strains_percent": [-1.0, -6.8], "area_angstrom2": 91.1, "formula": "Ge104Ni36Sn48", "electron_barrier_eV": 0.66, "hole_barrier_eV": -0.01, "interface_energy_J_per_m2": 0.67, "k_mesh": [4, 2, 1], "largest_force_eV_per_angstrom": 0.023, "relaxation_settled": true, "thickest_mixed_layer_angstrom": 0.0, "contact_atoms": 84, "contact_atoms_over_3.6_angstrom_from_the_semiconductors": 60, "structure_from_the_learned_potential": {"lattice_angstrom": [[8.027, 0.0, 0.0], [0.0, 11.351, 0.0], [-0.005, -4.724, 42.269]], "species": ["Sn", "Sn", "Sn", "Sn", "Ni", "Ni", "Ni", "Ni", "Sn", "Sn", "Sn", "Sn", "Ni", "Ni", "Ni", "Ni", "Sn", "Sn", "Sn", "Sn", "Ge", "Ge", "Ge", "Ge", "Ge", "Ge", "Ge", "Ge", "Ge", "Ge", "Ge", "Ge", "Ge", "Ge", "Ge", "Ge", "Ge", "Ge", "Ge", "Ge", "Ge", "Ge", "Ge", "Ge", "Ge", "Ge", "Ge", "Ge", "Ge", "Ge", "Ge", "Ge", "Ge", "Ge", "Ge", "Ge", "Ge", "Ge", "Ge", "Ge", "Ge", "Ge", "Ge", "Ge", "Ge", "Ge", "Ge", "Ge", "Ge", "Ge", "Ge", "Ge", "Ge", "Ge", "Ge", "Ge", "Ge", "Ge", "Ge", "Ge", "Ge", "Ge", "Ge", "Ge", "Ge", "Ge", "Ge", "Ge", "Ge", "Ge", "Ge", "Ge", "Ge", "Ge", "Ge", "Ge", "Ge", "Ge", "Ge", "Ge", "Ge", "Ge", "Ge", "Ge", "Ge", "Ge", "Ge", "Ge", "Ge", "Ge", "Ge", "Ge", "Ge", "Ge", "Ge", "Ge", "Ge", "Ge", "Ge", "Ge", "Ge", "Ge", "Ge", "Ge", "Sn", "Sn", "Sn", "Sn", "Ni", "Ni", "Ni", "Ni", "Sn", "Sn", "Sn", "Sn", "Ni", "Ni", "Ni", "Ni", "Sn", "Sn", "Sn", "Sn", "Sn", "Sn", "Sn", "Sn", "Ni", "Ni", "Ni", "Ni", "Ni", "Ni", "Ni", "Ni", "Sn", "Sn", "Sn", "Sn", "Sn", "Sn", "Sn", "Sn", "Ni", "Ni", "Ni", "Ni", "Sn", "Sn", "Sn", "Sn", "Sn", "Sn", "Sn", "Sn", "Ni", "Ni", "Ni", "Ni", "Ni", "Ni", "Ni", "Ni", "Sn", "Sn", "Sn", "Sn"], "cartesian_positions_angstrom": [[3.096, 10.744, -16.965], [4.931, 5.068, -16.966], [0.918, 5.068, -16.966], [7.109, 10.744, -16.965], [3.123, 1.61, -15.88], [7.137, 1.61, -15.88], [4.903, 7.285, -15.881], [0.889, 7.285, -15.881], [2.777, 3.858, -14.957], [5.249, 9.533, -14.957], [6.79, 3.858, -14.957], [1.236, 9.533, -14.957], [4.706, 5.32, -14.314], [0.692, 5.32, -14.314], [3.321, 10.996, -14.314], [7.334, 10.996, -14.314], [6.755, 6.918, -14.08], [2.742, 6.918, -14.08], [1.274, 1.242, -14.077], [5.288, 1.242, -14.077], [4.149, 4.357, -12.204], [0.137, 4.357, -12.204], [3.878, 10.03, -12.207], [7.891, 10.03, -12.207], [5.972, 8.533, -11.99], [1.958, 8.532, -11.991], [2.058, 2.861, -11.989], [6.07, 2.862, -11.989], [3.985, 5.678, -10.088], [7.998, 5.678, -10.088], [4.048, 0.002, -10.093], [0.034, 0.002, -10.093], [5.987, 7.099, -10.016], [1.974, 7.098, -10.017], [6.059, 1.423, -10.017], [2.045, 1.423, -10.017], [4.012, 4.272, -8.055], [4.018, 9.95, -8.057], [8.032, 9.95, -8.056], [8.026, 4.272, -8.055], [6.02, 8.521, -8.018], [2.007, 8.52, -8.018], [2.01, 2.843, -8.018], [6.023, 2.844, -8.018], [6.02, 7.095, -6.02], [6.02, 1.419, -6.02], [2.007, 7.095, -6.02], [2.007, 1.419, -6.02], [0.0, 0.0, -6.02], [0.0, 5.676, -6.02], [4.013, 0.0, -6.02], [4.013, 5.676, -6.02], [0.0, 9.932, -4.013], [0.0, 4.257, -4.013], [4.013, 9.932, -4.013], [4.013, 4.257, -4.013], [2.007, 2.838, -4.013], [2.007, 8.514, -4.013], [6.02, 2.838, -4.013], [6.02, 8.514, -4.013], [2.007, 1.419, -2.007], [2.007, 7.095, -2.007], [6.02, 1.419, -2.007], [6.02, 7.095, -2.007], [4.013, 5.676, -2.007], [4.013, 0.0, -2.007], [0.0, 5.676, -2.007], [0.0, 0.0, -2.007], [4.013, 4.257, 0.0], [4.013, 9.932, 0.0], [0.0, 4.257, 0.0], [0.0, 9.932, 0.0], [6.02, 8.514, 0.0], [6.02, 2.838, 0.0], [2.007, 8.514, 0.0], [2.007, 2.838, 0.0], [6.02, 7.095, 2.007], [6.02, 1.419, 2.007], [2.007, 7.095, 2.007], [2.007, 1.419, 2.007], [0.0, 0.0, 2.007], [0.0, 5.676, 2.007], [4.013, 0.0, 2.007], [4.013, 5.676, 2.007], [0.0, 9.932, 4.013], [0.0, 4.257, 4.013], [4.013, 9.932, 4.013], [4.013, 4.257, 4.013], [2.007, 2.838, 4.013], [2.007, 8.514, 4.013], [6.02, 2.838, 4.013], [6.02, 8.514, 4.013], [2.007, 1.419, 6.02], [2.007, 7.095, 6.02], [6.02, 1.419, 6.02], [6.02, 7.095, 6.02], [4.013, 5.676, 6.02], [4.013, 0.0, 6.02], [0.0, 5.676, 6.02], [0.0, 0.0, 6.02], [8.026, 9.926, 8.02], [4.011, 4.25, 8.019], [4.012, 9.926, 8.02], [8.024, 4.25, 8.019], [2.008, 2.823, 8.054], [6.022, 2.822, 8.054], [2.001, 8.498, 8.054], [6.014, 8.498, 8.055], [0.032, 11.351, 10.016], [4.046, 11.351, 10.016], [3.972, 5.673, 10.016], [7.986, 5.673, 10.016], [2.034, 1.419, 10.092], [6.048, 1.42, 10.092], [1.971, 7.094, 10.092], [5.984, 7.094, 10.092], [0.054, 9.907, 11.987], [4.067, 9.907, 11.986], [7.96, 4.232, 11.988], [3.948, 4.232, 11.988], [5.867, 2.737, 12.208], [2.146, 8.412, 12.207], [1.853, 2.737, 12.208], [6.16, 8.412, 12.207], [7.287, 0.174, 14.079], [3.274, 0.174, 14.079], [4.742, 5.848, 14.081], [0.729, 5.848, 14.081], [2.695, 7.448, 14.315], [6.708, 7.448, 14.314], [5.318, 1.772, 14.316], [1.304, 1.772, 14.315], [3.233, 3.234, 14.96], [0.766, 8.909, 14.962], [7.246, 3.234, 14.96], [4.78, 8.909, 14.962], [2.889, 5.482, 15.881], [1.112, 11.157, 15.881], [6.902, 5.482, 15.881], [5.125, 11.157, 15.881], [2.918, 7.7, 16.967], [6.932, 7.7, 16.967], [1.08, 2.023, 16.967], [5.093, 2.023, 16.967], [4.962, 5.134, 17.466], [7.064, 10.808, 17.467], [0.949, 5.134, 17.466], [3.051, 10.808, 17.467], [4.995, 9.187, 17.718], [7.032, 3.512, 17.716], [0.982, 9.187, 17.718], [3.018, 3.512, 17.716], [5.018, 3.186, 19.373], [7.009, 8.861, 19.373], [1.005, 3.186, 19.373], [2.996, 8.861, 19.374], [4.998, 7.205, 19.537], [7.029, 1.53, 19.536], [0.985, 7.205, 19.537], [3.016, 1.53, 19.536], [5.011, 10.305, 20.139], [7.017, 4.63, 20.138], [0.998, 10.305, 20.139], [3.004, 4.63, 20.138], [5.011, 1.184, 21.134], [7.018, 6.859, 21.135], [0.998, 1.184, 21.134], [3.004, 6.859, 21.135], [5.011, 3.412, 22.134], [7.018, 9.088, 22.135], [0.997, 3.412, 22.134], [3.004, 9.088, 22.135], [5.023, 6.516, 22.736], [7.005, 0.84, 22.734], [1.01, 6.516, 22.736], [2.992, 0.84, 22.734], [5.003, 10.534, 22.893], [7.027, 4.859, 22.894], [0.989, 10.534, 22.893], [3.013, 4.859, 22.894], [5.028, 4.533, 24.552], [7.002, 10.21, 24.551], [1.015, 4.533, 24.552], [2.988, 10.21, 24.551], [5.058, 8.59, 24.805], [6.971, 2.913, 24.804], [1.044, 8.59, 24.805], [2.958, 2.913, 24.804]]}, "structure_relaxed_in_r2scan": {"lattice_angstrom": [[8.027, 0.0, 0.0], [0.0, 11.351, 0.0], [-0.008, -4.772, 42.286]], "species": ["Sn", "Sn", "Sn", "Sn", "Ni", "Ni", "Ni", "Ni", "Sn", "Sn", "Sn", "Sn", "Ni", "Ni", "Ni", "Ni", "Sn", "Sn", "Sn", "Sn", "Ge", "Ge", "Ge", "Ge", "Ge", "Ge", "Ge", "Ge", "Ge", "Ge", "Ge", "Ge", "Ge", "Ge", "Ge", "Ge", "Ge", "Ge", "Ge", "Ge", "Ge", "Ge", "Ge", "Ge", "Ge", "Ge", "Ge", "Ge", "Ge", "Ge", "Ge", "Ge", "Ge", "Ge", "Ge", "Ge", "Ge", "Ge", "Ge", "Ge", "Ge", "Ge", "Ge", "Ge", "Ge", "Ge", "Ge", "Ge", "Ge", "Ge", "Ge", "Ge", "Ge", "Ge", "Ge", "Ge", "Ge", "Ge", "Ge", "Ge", "Ge", "Ge", "Ge", "Ge", "Ge", "Ge", "Ge", "Ge", "Ge", "Ge", "Ge", "Ge", "Ge", "Ge", "Ge", "Ge", "Ge", "Ge", "Ge", "Ge", "Ge", "Ge", "Ge", "Ge", "Ge", "Ge", "Ge", "Ge", "Ge", "Ge", "Ge", "Ge", "Ge", "Ge", "Ge", "Ge", "Ge", "Ge", "Ge", "Ge", "Ge", "Ge", "Ge", "Ge", "Sn", "Sn", "Sn", "Sn", "Ni", "Ni", "Ni", "Ni", "Sn", "Sn", "Sn", "Sn", "Ni", "Ni", "Ni", "Ni", "Sn", "Sn", "Sn", "Sn", "Sn", "Sn", "Sn", "Sn", "Ni", "Ni", "Ni", "Ni", "Ni", "Ni", "Ni", "Ni", "Sn", "Sn", "Sn", "Sn", "Sn", "Sn", "Sn", "Sn", "Ni", "Ni", "Ni", "Ni", "Sn", "Sn", "Sn", "Sn", "Sn", "Sn", "Sn", "Sn", "Ni", "Ni", "Ni", "Ni", "Ni", "Ni", "Ni", "Ni", "Sn", "Sn", "Sn", "Sn"], "cartesian_positions_angstrom": [[3.086, 10.756, -16.966], [4.941, 5.08, -16.966], [0.928, 5.08, -16.966], [7.1, 10.756, -16.966], [3.15, 1.638, -15.876], [7.164, 1.638, -15.876], [4.878, 7.314, -15.876], [0.864, 7.314, -15.876], [2.791, 3.894, -14.963], [5.237, 9.57, -14.964], [6.804, 3.894, -14.963], [1.223, 9.57, -14.964], [4.728, 5.357, -14.306], [0.715, 5.357, -14.306], [3.3, 11.033, -14.306], [7.313, 11.033, -14.306], [6.783, 6.962, -14.094], [2.77, 6.962, -14.094], [1.245, 1.286, -14.093], [5.258, 1.286, -14.093], [4.141, 4.352, -12.208], [0.128, 4.352, -12.208], [3.886, 10.028, -12.208], [7.9, 10.028, -12.208], [5.987, 8.528, -11.974], [1.974, 8.528, -11.974], [2.041, 2.852, -11.974], [6.054, 2.853, -11.974], [3.957, 5.662, -10.08], [7.97, 5.662, -10.08], [4.072, -0.013, -10.081], [0.058, -0.014, -10.081], [5.963, 7.08, -10.008], [1.95, 7.08, -10.008], [6.079, 1.404, -10.008], [2.066, 1.404, -10.008], [4.008, 4.256, -8.049], [4.02, 9.932, -8.049], [8.034, 9.932, -8.049], [8.021, 4.256, -8.049], [6.018, 8.513, -8.015], [2.005, 8.513, -8.015], [2.01, 2.837, -8.015], [6.023, 2.837, -8.015], [6.02, 7.095, -6.02], [6.02, 1.419, -6.02], [2.007, 7.095, -6.02], [2.007, 1.419, -6.02], [0.0, 0.0, -6.02], [0.0, 5.676, -6.02], [4.013, 0.0, -6.02], [4.013, 5.676, -6.02], [0.0, 9.932, -4.013], [0.0, 4.257, -4.013], [4.013, 9.932, -4.013], [4.013, 4.257, -4.013], [2.007, 2.838, -4.013], [2.007, 8.514, -4.013], [6.02, 2.838, -4.013], [6.02, 8.514, -4.013], [2.007, 1.419, -2.007], [2.007, 7.095, -2.007], [6.02, 1.419, -2.007], [6.02, 7.095, -2.007], [4.013, 5.676, -2.007], [4.013, 0.0, -2.007], [0.0, 5.676, -2.007], [0.0, 0.0, -2.007], [4.013, 4.257, 0.0], [4.013, 9.932, 0.0], [0.0, 4.257, 0.0], [0.0, 9.932, 0.0], [6.02, 8.514, 0.0], [6.02, 2.838, 0.0], [2.007, 8.514, 0.0], [2.007, 2.838, 0.0], [6.02, 7.095, 2.007], [6.02, 1.419, 2.007], [2.007, 7.095, 2.007], [2.007, 1.419, 2.007], [0.0, 0.0, 2.007], [0.0, 5.676, 2.007], [4.013, 0.0, 2.007], [4.013, 5.676, 2.007], [0.0, 9.932, 4.013], [0.0, 4.257, 4.013], [4.013, 9.932, 4.013], [4.013, 4.257, 4.013], [2.007, 2.838, 4.013], [2.007, 8.514, 4.013], [6.02, 2.838, 4.013], [6.02, 8.514, 4.013], [2.007, 1.419, 6.02], [2.007, 7.095, 6.02], [6.02, 1.419, 6.02], [6.02, 7.095, 6.02], [4.013, 5.676, 6.02], [4.013, 0.0, 6.02], [0.0, 5.676, 6.02], [0.0, 0.0, 6.02], [8.027, 9.934, 8.013], [4.009, 4.258, 8.013], [4.013, 9.934, 8.013], [8.022, 4.258, 8.014], [2.011, 2.84, 8.047], [6.024, 2.84, 8.047], [1.998, 8.516, 8.047], [6.011, 8.516, 8.047], [0.054, 11.37, 10.004], [4.067, 11.37, 10.003], [3.951, 5.694, 10.004], [7.965, 5.694, 10.004], [2.06, 1.436, 10.077], [6.074, 1.436, 10.077], [1.945, 7.111, 10.076], [5.958, 7.111, 10.076], [0.028, 9.922, 11.968], [4.041, 9.921, 11.968], [7.986, 4.246, 11.968], [3.973, 4.246, 11.968], [5.886, 2.747, 12.203], [2.129, 8.423, 12.202], [1.872, 2.747, 12.202], [6.142, 8.423, 12.202], [7.257, 0.142, 14.085], [3.243, 0.142, 14.085], [4.768, 5.818, 14.085], [0.755, 5.818, 14.085], [2.714, 7.423, 14.3], [6.727, 7.423, 14.3], [5.298, 1.747, 14.3], [1.284, 1.747, 14.3], [3.221, 3.212, 14.956], [0.777, 8.887, 14.957], [7.234, 3.212, 14.956], [4.79, 8.887, 14.957], [2.863, 5.469, 15.869], [1.135, 11.144, 15.868], [6.877, 5.469, 15.869], [5.148, 11.144, 15.868], [2.926, 7.705, 16.958], [6.94, 7.705, 16.958], [1.071, 2.03, 16.958], [5.085, 2.03, 16.958], [4.945, 5.126, 17.46], [7.08, 10.802, 17.46], [0.931, 5.126, 17.461], [3.067, 10.802, 17.46], [5.009, 9.202, 17.726], [7.015, 3.527, 17.726], [0.996, 9.202, 17.726], [3.001, 3.527, 17.726], [5.01, 3.128, 19.398], [7.014, 8.804, 19.398], [0.997, 3.128, 19.398], [3.001, 8.804, 19.398], [5.0, 7.166, 19.512], [7.024, 1.49, 19.511], [0.987, 7.166, 19.512], [3.01, 1.49, 19.511], [5.016, 10.277, 20.14], [7.009, 4.601, 20.139], [1.002, 10.277, 20.14], [2.995, 4.601, 20.139], [5.009, 1.174, 21.138], [7.016, 6.849, 21.138], [0.995, 1.174, 21.138], [3.002, 6.849, 21.138], [5.002, 3.422, 22.135], [7.022, 9.098, 22.135], [0.989, 3.422, 22.135], [3.009, 9.098, 22.135], [5.017, 6.532, 22.764], [7.007, 0.856, 22.764], [1.004, 6.532, 22.764], [2.994, 0.856, 22.764], [5.007, 10.57, 22.877], [7.017, 4.894, 22.877], [0.994, 10.57, 22.877], [3.004, 4.894, 22.877], [5.008, 4.49, 24.549], [7.016, 10.166, 24.549], [0.995, 4.49, 24.549], [3.002, 10.166, 24.549], [5.073, 8.567, 24.817], [6.951, 2.891, 24.816], [1.06, 8.567, 24.817], [2.938, 2.891, 24.816]]}}], "notes_on_the_results": {"notes": ["at hole barriers under 0.02 eV the Fermi level is inside r²SCAN's own valence band, whose holes may hold the barrier up", "the search could add or remove atoms at the chemical potentials given, as if from a reservoir, and the interface energy includes what that gained; had the two crystals been their only source, with pure elements left over, the same cells would give 0.75 J/m², or less if those elements reacted in turn"]}, "run_times": ["structure search with the learned potential PET-MAD, 6 runs (170 to 214 atoms): 660 to 1,278 s each on 16 vCPUs (AMD EPYC).", "r²SCAN relaxation in our DFT code, 2 runs (170 to 172 atoms): 223 to 272 s each on 16 vCPUs (AMD EPYC).", "r²SCAN single point in our DFT code (170 atoms): 524 s on 60 vCPUs (AMD EPYC).", "r²SCAN relaxation in our DFT code, 2 runs (188 to 214 atoms): 192 to 216 s each on 60 vCPUs (AMD EPYC).", "r²SCAN single point in our DFT code, 3 runs (172 to 214 atoms): 119 to 252 s each on 60 vCPUs (AMD EPYC)."]}